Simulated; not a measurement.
{"formula": "MnScF7", "space_group": "P2_1", "property": "electronic permittivity and Born charges", "method": {"name": "HSE06 perturbation theory, with the ions held, on the structure from r²SCAN+U (U = 1.7 eV on Mn), in its magnetic order", "program": "dft", "known_error": "In our tests of HSE06 on 15 magnetic insulators, beside four in which it gave no value or didn't finish, the electronic permittivity was typically 6% from the measured one, and no crystal's mean error was much over 10%, except in two compounds of Eu, whose values were 20 and 51% too high."}, "notes": ["The indices and the reflectance, at normal incidence, hold well below the gap and above the vibrations, and the polarisability is by Clausius and Mossotti's relation. A single permittivity is a mean over directions, and the single index and the reflectance follow from the mean electronic permittivity. The principal indices are listed lowest first, and the birefringence is their spread.", "Tensors have x along a and y in the plane of a and b, and a Born tensor is that of the atom at its site's listed position, with a row for each direction of the field. An element's sites are numbered in the structure's order.", "The structure's stability wasn't tested in HSE06.", "The remaining notes are on the crystal's structure and ground state.", "In our tests on five chlorides and bromides, the gap in r²SCAN with a U was up to 1.5 eV too narrow. We have tested no fluoride, whose gap may be several eV too narrow.", "r²SCAN+U can choose the wrong magnetic order, or give one to a crystal that really has none."], "structure": {"cell": {"a": 5.523, "b": 5.192, "c": 7.9, "beta": 107.87}, "sites": [["Mn", "2a", 0.1562, 0, 0.2721], ["Sc", "2a", 0.3765, 0.0069, 0.7981], ["F", "2a", 0.0812, 0.9878, 0.0411], ["F", "2a", 0.036, 0.214, 0.731], ["F", "2a", 0.1217, 0.6986, 0.7435], ["F", "2a", 0.2297, 0.001, 0.5146], ["F", "2a", 0.3514, 0.2863, 0.2848], ["F", "2a", 0.432, 0.7968, 0.2992], ["F", "2a", 0.4687, 0.2759, 0.9921]], "relaxed_in": "r²SCAN+U (U = 1.7 eV on Mn)", "starting_structure": "a guess, made by putting other elements into another crystal's structure, and relaxing or resizing it with learned potentials"}, "values": {"electronic_permittivity": 2.65, "refractive_index": 1.63, "principal_refractive_indices": [1.611, 1.635, 1.64], "birefringence": 0.029, "reflectance_below_the_gap": 0.057, "electronic_polarisability_Å3_per_formula_unit": 9.14, "electronic_permittivity_tensor": [[2.6, 0, 0], [0, 2.67, 0], [0, 0, 2.69]], "born_charges_e": [{"site": "Mn", "mean": 4.06, "tensor": [[4.07, 0.2, 0.04], [-0.21, 4.09, -0.03], [-0.02, 0.01, 4.03]]}, {"site": "Sc", "mean": 4.39, "tensor": [[4.21, 0.31, -0.06], [-0.37, 4.58, -0.09], [0.04, 0.05, 4.37]]}, {"site": "F1", "mean": -0.89, "tensor": [[-0.52, -0.01, 0.16], [0.01, -0.45, -0.02], [0.18, -0.05, -1.68]]}, {"site": "F2", "mean": -1.26, "tensor": [[-1.55, 1.01, -0.19], [1.1, -1.65, 0.19], [-0.11, 0.14, -0.58]]}, {"site": "F3", "mean": -1.28, "tensor": [[-1.76, -1.07, -0.2], [-1.06, -1.51, -0.18], [-0.15, -0.16, -0.56]]}, {"site": "F4", "mean": -1.36, "tensor": [[-0.61, -0.05, 0.09], [0.04, -0.58, -0.05], [0.06, -0.02, -2.88]]}, {"site": "F5", "mean": -1.2, "tensor": [[-1.42, -0.94, 0.15], [-1.03, -1.63, 0.13], [0.05, 0.04, -0.54]]}, {"site": "F6", "mean": -1.19, "tensor": [[-1.64, 0.98, 0.14], [1.0, -1.42, -0.13], [0.01, -0.03, -0.53]]}, {"site": "F7", "mean": -1.28, "tensor": [[-0.78, -0.13, -0.13], [-0.12, -1.44, -0.78], [-0.06, -0.78, -1.63]]}]}, "ground_state": {"method": "r²SCAN+U", "program": "dft", "energy_above_hull_meV_per_atom": 0, "magnetic_order": "antiferromagnetic"}, "run_times": {"this_property": ["HSE06 single point (36 atoms, 9 k-points, spin-polarised): 88 s on 16 vCPUs (Intel Xeon).", "HSE06 DFPT permittivity and Born charges with their ground state (36 atoms, 9 k-points, further k-points of its own for the field's response, spin-polarised): 4.5 min on 32 vCPUs (AMD EPYC).", "Together these used 2.8 vCPU-hours."]}}